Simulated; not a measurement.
{"formula": "Ca3GaP3", "space_group": "Cmce", "property": "refractive index and optical absorption", "method": {"name": "r²SCAN by independent particles, moved to HSE06's gap, without excitons, local fields, phonons or spin–orbit coupling", "program": "dft", "known_error": "In our tests on 54 crystals with direct gaps over 1.2 eV, it missed the refractive index measured below the gap by 3% on average, while Abbe numbers were about a quarter too high, and absorption near the edge was often only half the measured."}, "notes": ["The onsets share the error of HSE06's gap. In our tests on 150 semiconductors to which it gave 1 to 4 eV, HSE06 missed the measured gap by 0.3 eV on average, and was up to about 1 eV too narrow in ionic ones."], "caution": "Some of these results are doubtful; see the notes after them.", "values": {"refractive_index_at_long_wavelengths": 2.84, "electronic_permittivity": 8.06, "refractive_index_at_589_nm": 3.28, "refractive_index_at_589_nm_by_polarisation": {"along a": 3.4, "along b": 3.18, "along c": 3.26}, "birefringence_at_long_wavelengths": 0.079, "birefringence_at_589_nm": 0.217, "abbe_number": null, "onset_of_direct_absorption_at_1_per_μm_eV": 1.86, "onset_above_band_gap_eV": 0.54, "onset_of_direct_absorption_at_10_per_μm_eV": 2.5, "direct_absorption_at_589_nm_per_μm": 2.6, "efficiency_of_an_ideal_solar_cell_0.5_μm_thick_by_direct_absorption_percent": 19.4}, "structure": {"cell": {"a": 18.011, "b": 6.143, "c": 11.799}, "sites": [["Ca", "8f", 0, 0.1787, 0.1479], ["Ca", "16g", 0.178, 0.189, 0.8689], ["Ga", "8d", 0.412, 0, 0], ["P", "8f", 0, 0.2123, 0.3931], ["P", "16g", 0.1608, 0.2172, 0.6227]], "relaxed_in": "r²SCAN", "starting_structure": "a guess, made by putting other elements into another crystal's structure, and relaxing or resizing it with learned potentials"}, "ground_state": {"method": "r²SCAN", "program": "dft", "energy_above_hull_meV_per_atom": 16, "magnetic_order": "none"}, "notes_on_the_results": {"notes": ["Every transition is moved up by 0.39 eV, which makes the least direct gap 1.33 eV, as in HSE06. That is also its band gap.", "The transition across r²SCAN's least direct gap, at Γ, is forbidden or nearly so: its Kane energy 2|p|²/m is under 0.01 eV. The first transition at that point whose mean Kane energy is 1 eV or more lies 1.19 eV higher.", "Direct absorption that is under 1 per μm, but can still matter in a thick piece, begins at the least direct gap of 1.33 eV.", "Some polarisation reaches 1 per μm at 1.82 eV, and at 2.04 eV all of them do, a spread of 0.22 eV. By axis, it is first reached at 2.04 eV along a, 1.85 eV along b and 1.82 eV along c.", "Up to 8 eV, the mean ε₂, smoothed by 0.1 eV, has a peak of 12 at 4.6 eV.", "Light of 589 nm lies above the direct gap, so the index there is the real part of a complex one, which we haven't tested and which can change fast with the wavelength. The mean index rises by 0.2909 from 656 to 486 nm, for an Abbe number of 7.9, which doesn't count, since the crystal absorbs at or near those wavelengths.", "Sunlight (AM1.5G) offers 35.3 mA/cm² above the band gap of 1.33 eV, of which a film 500 nm thick on a mirror, with no reflection at its front, absorbs 20.7. With only the radiative loss of a perfect absorber with that gap, a film's efficiency would be 19.4%.", "The remaining notes are on the crystal's structure and ground state.", "The crystal lies 16 meV per atom above another structure of this formula, one built by analogy with a form of Ca₃InP₃, in space group Pnma.", "At its size, the gap in r²SCAN is typically 20 to 40% too narrow, by our tests, and can be under half the real one."]}, "run_times": {"this_property": ["HSE06 single point with band energies (28 atoms, 24 k-points, bands at 2 k-points): 29 s on 32 vCPUs (AMD EPYC).", "r²SCAN single point with independent-particle optics (28 atoms, 48 k-points, 297 bands, k·p interpolation between the k-points): 77 s on 16 vCPUs (AMD EPYC).", "r²SCAN single point with independent-particle optics (28 atoms, 48 k-points, 1 k-point for the optics, 101 empty bands): 28 s on 16 vCPUs (AMD EPYC).", "Together these used 43 vCPU-minutes."]}}